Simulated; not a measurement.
{"formula": "Ag2Al2Te3Se", "space_group": "C2", "property": "point defect", "of": {"defect": "Te vacancy", "site": ["Te", "2a", 0, 0.7102, 0]}, "method": {"name": "HSE06 supercell at one k-point, with the atoms held where r²SCAN+rVV10 left them after a search in PBEsol, and corrected for its size", "program": "VASP 6.6.1, with our DFT code for the band gap and the permittivities, and pydefect 0.10.1 for the correction", "known_error": "Seven anion vacancies' levels were 0.5 eV from measured ones on average."}, "notes": ["Charges from +2 to −2 were calculated, in a supercell of 48 atoms whose images lie 11.6 Å apart. There, at one mean-value k-point, away from Γ, VASP relaxed 15 defect structures with PBEsol, and then, with r²SCAN+rVV10, the best at each charge that the defect held. A relaxation stops, often at its first step in the second functional, once it is predicted to gain under 4 meV more in the first or 8 meV in the second, and that gain is counted. One that runs out of steps may have up to 50 meV left. The size correction (after Kumagai and Oba) uses a static permittivity of 9.1 to 9.4 by axis. Of two sites it is on the one that is lowest at a charge of +2, by 0.24 eV in PBEsol. Its other charges were started only there, and on another site its levels may differ.", "The remaining notes are on the crystal's structure and ground state.", "r²SCAN+rVV10 puts Cu's and Ag's filled d levels too high, so such a compound's gap is typically 0.6 to 1.1 eV too narrow, and can close.", "With spin–orbit coupling a gap in r²SCAN+rVV10 is usually too narrow, so it needn't be nearer the real one than the gap without."], "caution": "Some of these results are doubtful; see the notes after them.", "structure": {"cell": {"a": 13.175, "b": 6.289, "c": 6.218, "beta": 117.11}, "sites": [["Ag", "4c", 0.1188, 0, 0.8582], ["Al", "4c", 0.1205, 0.4774, 0.3822], ["Te", "2a", 0, 0.7102, 0], ["Te", "4c", 0.25, 0.7346, 0.7307], ["Se", "2b", 0, 0.27, 0.5]], "relaxed_in": "r²SCAN+rVV10", "starting_structure": "a calculated one from the Open Quantum Materials Database"}, "values": {"host_band_gap_eV": 2.07, "stable_charges": [2, 0, -1, -2], "transition_levels": [{"charges": "+2/0", "above_valence_band_eV": 0.58, "below_conduction_band_eV": 1.49}, {"charges": "0/-1", "above_valence_band_eV": 1.29, "below_conduction_band_eV": 0.77}, {"charges": "-1/-2", "above_valence_band_eV": 1.64, "below_conduction_band_eV": 0.43}]}, "ground_state": {"method": "r²SCAN+rVV10", "program": "our DFT code", "energy_above_hull_meV_per_atom": 15, "magnetic_order": "none"}, "notes_on_the_results": {"notes": ["VASP then ran HSE06 on five of the defect's structures and on the perfect cell, with the atoms held. Those are the states that were stable in r²SCAN or might become so, and the hybrid hasn't tested any other charge. The valence-band top is the perfect cell's highest level, moved by r²SCAN's step from its k-point to the true top, and the gap of 2.1 eV is HSE06's by our DFT code. These values leave out spin–orbit coupling, which narrows the ground state's gap by 0.13 eV.", "As the Fermi level rises through the gap, the defect's charge goes from +2 to 0, then −1, then −2. (+2/0) lies 0.58 eV above the valence-band top and 1.49 eV below the conduction-band bottom. It takes more than one electron at once (negative U), and there the charge +1 lies 0.55 eV higher. (0/−1) lies 1.29 eV above the valence-band top and 0.77 eV below the conduction-band bottom. (−1/−2) lies 1.64 eV above the valence-band top and 0.43 eV below the conduction-band bottom.", "Counting from the valence-band top, the study from r²SCAN+rVV10's energies, in the same gap, has (+2/0) at 0.36 eV; (0/−1) at 1.32 eV; (−1/−2) at 1.61 eV.", "At a charge of +2, one Al atom nearby moves 1.1 Å away from the site, and then has 1 Se at 2.35 Å and 2 Te at 2.54 to 2.58 Å, while one other Al atom moves 1.1 Å away from the site. At a charge of 0, one Ag atom nearby moves 1.8 Å towards the site, and then has 1 Ag at 2.65 Å, 2 Al at 2.82 to 2.86 Å and 1 Te at 2.82 Å, while one other Ag atom moves 1.7 Å towards the site. At a charge of −1, with one unpaired electron and 68% of the atoms' spin on two Al, two Ag and two Te, one Ag atom nearby moves 1.8 Å towards the site, and then has 1 Ag at 2.63 Å, 2 Al at 2.77 to 2.81 Å and 1 Te at 2.84 Å, while one other Ag atom moves 1.8 Å towards the site. At a charge of −2, one Ag atom nearby moves 2.4 Å, into the empty site, and then has 2 Al at 2.47 to 2.58 Å and 1 Ag at 2.73 Å, while one other Ag atom moves 1.4 Å.", "At a charge of −2 it has in effect become Ag on Te's site beside a vacancy of Ag. No barrier to that change was calculated, so a plain vacancy may persist, with other levels. Only the nearest neighbours are listed, so longer bonds may be left out."]}, "run_times": {"this_property": ["Our DFT code, r²SCAN single point, 2 runs (8 atoms): 12 s (48 k-points) and 15 s (180 k-points) on 4 vCPUs (AMD EPYC).", "Our DFT code, r²SCAN single point with band energies, 3 runs (8 atoms): from 7 s (48 k-points, bands at 5 k-points) to 23 s (75 k-points, bands at 4 k-points) on 4 vCPUs, summing to 46 s.", "Our DFT code, HSE06 single point with band energies (8 atoms, 50 k-points, bands at 3 k-points): 1.7 min on 16 vCPUs (AMD EPYC).", "Our DFT code, r²SCAN DFPT Γ-point phonons, permittivity and Born charges with their ground state (8 atoms, 72 k-points, 6×6×6 k-mesh for the density and further k-points of its own for the field's response): 6 s on one H100 GPU.", "pydefect, finite-size charge corrections, 20 runs: 2 to 3 s each on 4 vCPUs (AMD EPYC), summing to 50 s.", "Its runs, timed or not, include those on the perfect crystal, and the semilocal search for the defect's structures."]}}